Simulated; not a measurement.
{"formula": "Na2Te2O5", "space_group": "C2/c", "property": "point defect", "of": {"defect": "Te on Na's site", "site": ["Na", "8f", 0.1709, 0.0068, 0.706]}, "method": {"name": "HSE06 supercell at one k-point, with the atoms held where r²SCAN left them after a search in PBEsol, and corrected for its size", "program": "VASP 6.6.1, with our DFT code for the band gap and the permittivities, and pydefect 0.10.1 for the correction"}, "notes": ["Only the nearest neighbours are listed, so longer bonds may be left out.", "The remaining notes are on the crystal's structure and ground state.", "The gap in r²SCAN is typically 20 to 30% too narrow, by our tests."], "caution": "Some of these results are doubtful; see the notes after them.", "values": {"host_band_gap_eV": 4.09, "stable_charges": null, "transition_levels": [{"charges": "+3/+1", "above_valence_band_eV": 1.58, "below_conduction_band_eV": 2.51}, {"charges": "+1/-1", "above_valence_band_eV": 2.41, "below_conduction_band_eV": 1.68}, {"charges": "-1/-3", "above_valence_band_eV": null, "below_conduction_band_eV": null}]}, "structure": {"cell": {"a": 23.513, "b": 4.894, "c": 9.741, "beta": 102.63}, "sites": [["Na", "8f", 0.0511, 0.0174, 0.4111], ["Na", "8f", 0.1709, 0.0068, 0.706], ["Te", "8f", 0.06, 0.4954, 0.1779], ["Te", "8f", 0.1896, 0.4114, 0.4537], ["O", "8f", 0.046, 0.47, 0.861], ["O", "8f", 0.0523, 0.1194, 0.1549], ["O", "8f", 0.1459, 0.4958, 0.248], ["O", "8f", 0.1475, 0.0989, 0.4621], ["O", "8f", 0.2469, 0.252, 0.3654]], "relaxed_in": "r²SCAN", "starting_structure": "a measured one from the Crystallography Open Database"}, "ground_state": {"method": "r²SCAN", "program": "our DFT code", "energy_above_hull_meV_per_atom": 0, "magnetic_order": "none"}, "notes_on_the_results": {"notes": ["Charges from +3 to −3 were calculated, in a supercell of 72 atoms whose images lie 9.8 Å apart. There, at one mean-value k-point, away from Γ, VASP relaxed 28 defect structures with PBEsol, and then, with r²SCAN, the best at each charge that the defect held. A relaxation stops, often at its first step in the second functional, once it is predicted to gain under 4 meV more in the first or 8 meV in the second, and that gain is counted. One that runs out of steps may have up to 50 meV left. The size correction (after Kumagai and Oba) uses a static permittivity of 6 to 40 by axis. Of two sites it is on the one that is lowest at a charge of +3, by 0.15 eV in PBEsol. Its other charges were started only there, and on another site its levels may differ.", "VASP then ran HSE06 on seven of the defect's structures and on the perfect cell, with the atoms held. Those are the states that were stable in r²SCAN or might become so, and the hybrid hasn't tested any other charge. The valence-band top is the perfect cell's highest level, moved by r²SCAN's step from its k-point to the true top, and the gap of 4.1 eV is HSE06's by our DFT code. These values leave out spin–orbit coupling, which narrows the ground state's gap by 0.04 eV.", "The study in r²SCAN has these doubts. At a charge of −3, but for the move of the conduction-band bottom to HSE06's, electrons are bound hardly more deeply than in the perfect crystal, if at all, and may lie on the host. So that charge isn't counted. Whether a charge more negative than −1 is stable isn't known, since that turns on an energy that this method can't give. The hybrid ran only on its structures, so a level beside a charge of −3 isn't settled here either.", "As the Fermi level rises through the gap, the defect's charge seems to go from +3 to +1, then −1, then −3. (+3/+1) lies 1.58 eV above the valence-band top and 2.51 eV below the conduction-band bottom. It takes more than one electron at once (negative U), and there the charge +2 lies 0.32 eV higher. (+1/−1) lies 2.41 eV above the valence-band top and 1.68 eV below the conduction-band bottom. It takes more than one electron at once, but there the charge 0 lies 0.09 eV higher, so near that a negative U isn't shown. (−1/−3) isn't settled, and came out 3.42 eV above the valence-band top and 0.67 eV below the conduction-band bottom. It takes more than one electron at once (negative U), and there the charge −2 lies 0.50 eV higher.", "Counting from the valence-band top, the study from r²SCAN's energies, in the same gap, has (+3/+1) at 1.48 eV; (+1/−1) at 2.28 eV; (−1/−3) at 3.32 eV. Not all of that study's levels are settled.", "At a charge of +3, it has 5 O at 1.88 to 2.38 Å, where Na had 7 O at 2.36 to 2.79 Å (of which 2 O are now 2.88 to 2.92 Å away). At a charge of +1, it has 4 O at 2.07 to 2.62 Å, where Na had 7 O at 2.36 to 2.79 Å (of which 3 O are now 3.36 to 3.41 Å away), and lies 0.7 Å off the site. At a charge of −1, it has 2 O at 2.27 Å, where Na had 7 O at 2.36 to 2.79 Å (of which 5 O are now 2.97 to 3.63 Å away), and lies 0.9 Å off the site. At a charge of −3, it has 2 O at 2.07 to 2.64 Å, where Na had 7 O at 2.36 to 2.79 Å (of which 5 O are now 3.10 to 3.78 Å away), and lies 1.0 Å off the site, and one O atom has moved 1.2 Å off its site.", "At a charge of −3, HSE06 leaves a force of 1.0 eV/Å, net of any in the perfect cell, on an atom, so that state might gain up to some tenths of an eV by relaxing.", "HSE06 often makes so wide a gap too narrow, by a few tenths of an eV or, in the widest, by over 2 eV, so levels may lie further from one edge or both than is given, and one just inside the true gap may be missed."], "on_the_method": {"known_error": "This sort of defect wasn't checked systematically, but donors' levels deeper than 0.1 eV were 0.3 eV from measured ones on average, and anion vacancies' 0.5 eV."}}, "run_times": {"this_property": ["Our DFT code, r²SCAN single point (36 atoms, 25 k-points): 34 s on 4 vCPUs (Intel Xeon Platinum 8259CL).", "Our DFT code, HSE06 single point with band energies (36 atoms, 10 k-points, bands at 4 k-points): 4.7 min on 16 vCPUs (Intel Xeon).", "Our DFT code, r²SCAN single point with band energies (36 atoms, 36 k-points, bands at 4 k-points): 36 s on 4 vCPUs (Intel Xeon 6975P-C).", "Our DFT code, r²SCAN DFPT Γ-point phonons, permittivity and Born charges with their ground state (36 atoms, 25 k-points, further k-points of its own for the field's response): 8 s on one H100 GPU.", "pydefect, finite-size charge corrections, 37 runs: 2 to 5 s each on 4 vCPUs (AMD EPYC), summing to 1.7 min.", "Its runs, timed or not, include those on the perfect crystal, and the semilocal search for the defect's structures."]}}